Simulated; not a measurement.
{"material": "amorphous In₂O₃", "defect": "Sb in place of In", "method": "These results are calculated by density functional theory, in the hybrid HSE06 unless a key names another functional. The film is modelled by 6 periodic cells, with no surface, which were chosen from 8 for a low energy and a wide gap. First the learned potential PET-MAD-S 1.6 quenched them from the melt at about 60 K/ps, with springs to keep hot anions from pairing. r²SCAN then aged each by keeping whichever of over 100 local disturbances lowered it, and r²SCAN+rVV10 relaxed it to zero stress. Plain r²SCAN then relaxed its atoms once more. Each site is a random In atom of a cell. The film only relaxes about the defect, and isn't melted or annealed with it, so an impurity that was there during growth may be bonded otherwise. Our plane-wave PAW DFT code relaxed each charge at fixed volume and spin, first in r²SCAN (500 eV) from distorted starts and from the neighbouring charges' structures, and then in HSE06 (450 eV) from the best of those, at the k-point (¼, ¼, ¼), with Γ too for the band edges. Spin–orbit coupling and zero-point motion are left out. Charged cells have Kumagai and Oba's correction, and vertical levels that of Gake et al., both in our own code, with the film's dielectric constants from perturbation theory in r²SCAN, at Γ in one to three of its cells.", "known_error": "In our tests, mostly on vacancies, H and main-group guests in oxides and nitrides, a site's thermodynamic level in HSE06 moved by 0.05 eV in VASP at the same structures (root mean square), by 0.2 in a cell four times as large, and by 0.2 with 60% more starts, which moved a mean of six sites by 0.1. Most hardly moved, and a few by 1 eV or more. Those starts moved HSE06's vertical levels by 0.4 eV, and formation energies in both HSE06 and r²SCAN by 0.2, apart from two sites in Si₃N₄. Where we compared them, HSE06's gaps of such cells lay from about 1.5 eV under measured ones (SiO₂ and AlN) to about 1 over (Nb₂O₅), so whether a level near an edge is in a real film's gap isn't settled.", "check_against_measurements": "In HSE06, eleven vertical levels in amorphous oxides were 0.9 eV from measured absorption, photoemission and detrapping energies (root mean square), which misses our bar of 0.6, though an absorption also has the attraction that these leave out. The error in a change was 1.2 eV, against 2.1 for predicting none. HSE06's thermodynamic levels in two silicate glasses failed against redox potentials in melts: under 80% of pairs were in order, and changes were worse than predicting none. A melt compensates each charge and these cells don't, and the errors follow the defect's charge, by about 1 eV for each unit.", "definitions": "A level is the Fermi level at which two relaxed charges are equal in energy, whatever barrier lies between them. A vertical level keeps the atoms of its first charge, and has no attraction between electron and hole. Each method's edges are its own highest filled and lowest empty levels of the same cell with nothing added. They can be tail states, and they and the film's own traps can lie on the miscoordinated atoms that a fast quench leaves. U is the level at which a charge gains an electron less that at which it loses one. It is given only at sites where every carrier is on or beside the defect, and the spin on the Sb changes in both steps with no bond between anions made or broken, so its mean needn't be the difference of the mean levels. A carrier counts as spread if under about half of it lies in a sphere of 15 atoms' volume. So small a cell can't hold a shallow, hydrogen-like state. A state with no unpaired electron is spin-restricted. Each method has its own state of each charge, which is the lowest that it found, except that one with a spread carrier has to be 0.7 eV lower to count, and one with a carrier trapped elsewhere 0.5 eV. Charges that weren't tried can be lower, as the film itself can trap further carriers. A bond is any contact within 0.45 Å of the covalent radii's sum that no third atom bridges at over 80°. Formation energies have the Fermi level at the method's own valence edge, and exchange atoms with rhombohedral Sb and tetragonal In. They leave out what the glass itself gained, where undoing the defect shows a gain. If the Sb held all the change, its formal valence would be the charge plus 3. An atom's spin or share is that in its Voronoi cell.", "charges_tried": ["+2", "+1", "0", "−1"], "site": "4 of 6", "place_angstrom": [6.09, 9.17, 1.9], "bonds_of_the_In_that_was_there_in_r2scan": "O at 2.04, O at 2.12, O at 2.16, O at 2.18, O at 2.18 Å", "the_host_cells_atoms_by_number_of_bonds_in_r2scan": {"In": {"5": 16, "6": 25, "7": 1}, "O": {"3": 15, "4": 48}}, "structure_before_relaxing_made_from_the_r2scan_host": {"lattice_angstrom": [[11.065, -0.025, -0.082], [-0.024, 11.405, -0.085], [-0.082, -0.088, 11.053]], "positions_angstrom": {"In1": [8.84, 1.53, 5.08], "In2": [5.05, 3.74, 8.71], "In3": [10.46, 8.5, 9.75], "In4": [7.04, 4.01, 0.15], "In5": [0.55, 2.25, 2.66], "In6": [8.77, 4.31, 2.78], "In7": [9.03, 1.55, -0.04], "In8": [5.13, 9.48, 7.34], "In9": [0.95, 8.67, 1.76], "In10": [2.78, 7.56, 5.02], "In11": [10.3, 5.1, -0.12], "In12": [3.5, 0.3, 2.47], "In13": [4.04, 6.33, 2.35], "In14": [6.45, 11.08, 4.79], "In15": [0.79, 10.84, 4.86], "In16": [10.57, 0.5, 8.07], "In17": [8.68, 9.42, 6.64], "In18": [0.68, 5.56, 2.95], "In19": [6.05, 3.69, 5.42], "In20": [9.14, 5.66, 5.47], "In21": [1.12, 0.3, 11.08], "In22": [3.44, 1.23, 5.98], "In23": [7.94, 6.73, 8.48], "In24": [7.13, 9.77, 10.16], "In25": [9.36, 10.49, 2.14], "In26": [3.61, 3.4, 1.03], "In27": [8.83, 3.24, 8.22], "In28": [1.51, 9.59, 7.67], "In29": [0.26, 3.2, 5.63], "In30": [4.16, 6.69, 7.74], "In31": [2.34, 1.89, 8.66], "In32": [6.37, 7.32, 4.93], "In33": [6.74, 1.19, 2.37], "In34": [3.03, 4.42, 5.59], "In35": [4.85, 0.81, 10.42], "In36": [8.91, 7.4, 1.44], "In37": [6.61, 1.07, 7.85], "In38": [2.28, 6.29, -0.33], "In39": [5.52, 6.6, 10.56], "In40": [0.46, 5.95, 7.73], "In41": [3.27, 9.35, 10.58], "O42": [2.46, 5.11, 1.43], "O43": [6.79, 9.26, 5.71], "O44": [5.92, 10.83, 8.83], "O45": [1.77, 0.32, 7.19], "O46": [2.2, 1.81, 1.49], "O47": [1.46, 8.16, 10.7], "O48": [3.85, 5.66, 9.51], "O49": [8.24, 0.14, 3.56], "O50": [5.25, 4.88, 1.05], "O51": [11.07, 9.81, 3.15], "O52": [3.38, 8.84, 8.47], "O53": [11.06, 6.64, 1.18], "O54": [1.44, 3.82, 3.94], "O55": [8.21, 5.45, 1.16], "O56": [10.47, 10.43, 6.42], "O57": [7.01, 3.02, 7.22], "O58": [8.24, 7.32, 6.39], "O59": [6.63, 5.13, 9.47], "O60": [3.58, 2.87, 10.08], "O61": [9.71, 6.15, 3.46], "O62": [7.8, 11.31, 0.62], "O63": [2.48, 11.9, 4.15], "O64": [3.86, 5.81, 4.33], "O65": [0.76, 5.15, 9.63], "O66": [1.99, 7.34, 3.07], "O67": [10.56, 0.79, 1.21], "O68": [7.02, 8.07, 0.27], "O69": [0.31, 10.41, 9.38], "O70": [11.19, 5.28, 5.73], "O71": [10.65, 3.9, 1.74], "O72": [10.04, 2.18, 6.87], "O73": [2.97, 0.06, 9.98], "O74": [0.15, 7.96, 7.95], "O75": [4.93, 11.21, 6.18], "O76": [8.68, 1.02, 8.98], "O77": [7.92, 2.69, 1.58], "O78": [5.33, 7.76, 3.17], "O79": [5.12, 10.16, 11.28], "O80": [4.01, 7.57, 0.57], "O81": [4.88, 1.68, 1.44], "O82": [0.49, 1.75, 9.63], "O83": [9.27, 5.19, 7.66], "O84": [5.41, 10.93, 2.96], "O85": [4.22, 2.85, 4.88], "O86": [8.98, 3.46, 10.27], "O87": [7.91, 0.17, 6.43], "O88": [4.85, 4.81, 6.9], "O89": [4.44, 1.85, 7.85], "O90": [9.27, 6.75, 10.09], "O91": [8.03, 8.84, 2.69], "O92": [10.06, 9.13, 0.68], "O93": [2.37, 6.24, 6.73], "O94": [9.25, 3.55, 4.64], "O95": [10.9, 1.33, 4.36], "O96": [4.63, 7.86, 6.05], "O97": [5.95, 7.7, 8.6], "O98": [6.3, 2.27, 9.95], "O99": [6.77, 1.96, 4.41], "O100": [7.1, 5.35, 4.65], "O101": [8.53, 9.07, 8.74], "O102": [2.01, 3.03, 6.82], "O103": [2.29, 10.34, 1.26], "O104": [1.96, 9.29, 5.66], "Sb105": [6.09, 9.17, 1.9]}}, "gap_in_hse06_ev": 2.11, "gap_in_r2scan_ev": 1.12, "levels": [{"charges": "+2/+1", "above_valence_edge_in_hse06_ev": null, "below_conduction_edge_in_hse06_ev": null, "notes_on_hse06": ["Here there is no value, as a carrier is spread over the cell at charge +1."]}, {"charges": "+1/0", "above_valence_edge_in_hse06_ev": null, "below_conduction_edge_in_hse06_ev": null, "notes_on_hse06": ["Here there is no value, as a carrier is spread over the cell at charge +1."]}, {"charges": "0/−1", "above_valence_edge_in_hse06_ev": null, "below_conduction_edge_in_hse06_ev": null, "notes_on_hse06": ["Here there is no value, as a carrier is spread over the cell at charge −1."]}, {"charges": "+2/0", "above_valence_edge_in_hse06_ev": 2.55, "below_conduction_edge_in_hse06_ev": -0.43, "above_valence_edge_in_r2scan_ev": 1.83, "notes_on_hse06": ["Here it lies above the conduction edge, so charge 0 is at best metastable."]}], "vertical_levels": [{"from_charge": "0", "to_charge": "+1", "above_valence_edge_in_hse06_ev": 0.69, "below_conduction_edge_in_hse06_ev": 1.42}], "states_in_hse06": [{"charge": "+2", "unpaired_electrons": 0, "lowest_of_the_charges_tried_at_fermi_levels": "throughout the gap", "formation_energy_in_r2scan_ev": -2.2, "correction_included_in_hse06_ev": 0.39, "bonds_of_the_added_Sb": "O at 1.97, O at 1.98, O at 1.98, O at 1.99, O at 2.05, O at 2.11 Å", "unpaired_electrons_tried_in_either_method": [0], "starts": {"HSE06": 1, "r²SCAN": 6}, "largest_force_ev_per_angstrom": 0.021, "relaxed_positions_of_atoms_that_moved_over_0.15_angstrom": {"In5": [0.72, 2.15, 2.77], "In6": [8.93, 4.19, 2.67], "In7": [9.7, 1.97, 0.08], "In11": [10.26, 5.19, -0.28], "In12": [3.6, 0.12, 2.41], "In23": [7.96, 6.89, 8.36], "In24": [7.71, 10.33, 10.01], "In27": [8.66, 3.46, 8.08], "In37": [6.29, 1.12, 7.76], "In39": [5.55, 6.67, 10.42], "O44": [5.95, 10.88, 9.0], "O51": [11.04, 9.7, 3.25], "O58": [8.33, 7.43, 6.25], "O61": [9.77, 6.02, 3.37], "O62": [7.49, 10.86, 0.99], "O67": [10.68, 0.67, 1.38], "O71": [10.66, 3.59, 1.51], "O72": [9.96, 2.21, 7.04], "O76": [8.89, 0.6, 9.62], "O77": [8.01, 2.6, 1.46], "O78": [5.42, 7.95, 2.92], "O79": [4.84, 10.08, 11.69], "O80": [4.0, 7.44, 0.45], "O82": [0.46, 1.73, 9.8], "O83": [9.19, 5.35, 7.59], "O84": [5.57, 10.79, 3.02], "O86": [8.98, 3.55, 10.08], "O87": [7.86, 0.25, 6.59], "O89": [4.3, 1.96, 7.83], "O98": [6.23, 2.3, 9.82], "Sb105": [6.28, 9.32, 1.77]}}, {"charge": "+1", "unpaired_electrons": 1, "carriers": "some spread over the cell", "bonds_of_the_added_Sb": "O at 1.98, O at 1.98, O at 1.98, O at 1.99, O at 2.06, O at 2.11 Å", "atoms_with_most_spin": [{"atom": "In24", "spin": 0.02, "from_the_added_atom_angstrom": 3.4, "bonds": "O at 2.06, O at 2.09, O at 2.10, O at 2.11 Å"}], "unpaired_electrons_tried_in_either_method": [1], "starts": {"HSE06": 2, "r²SCAN": 15}, "largest_force_ev_per_angstrom": 0.018, "relaxed_positions_of_atoms_that_moved_over_0.15_angstrom": {"In5": [0.72, 2.15, 2.78], "In6": [8.93, 4.18, 2.68], "In7": [9.71, 1.97, 0.08], "In11": [10.27, 5.19, -0.27], "In12": [3.6, 0.13, 2.43], "In23": [7.96, 6.88, 8.37], "In24": [7.7, 10.34, 10.01], "In27": [8.65, 3.47, 8.08], "In32": [6.35, 7.45, 4.84], "In37": [6.29, 1.13, 7.77], "O44": [5.94, 10.88, 9.0], "O51": [11.04, 9.69, 3.25], "O58": [8.32, 7.43, 6.25], "O61": [9.76, 6.04, 3.35], "O62": [7.5, 10.85, 1.0], "O67": [10.68, 0.67, 1.39], "O71": [10.67, 3.59, 1.52], "O72": [9.96, 2.21, 7.04], "O76": [8.89, 0.6, 9.62], "O77": [8.02, 2.6, 1.46], "O78": [5.41, 7.95, 2.93], "O79": [4.85, 10.1, 11.67], "O80": [3.99, 7.45, 0.46], "O82": [0.46, 1.73, 9.81], "O83": [9.2, 5.35, 7.58], "O84": [5.56, 10.79, 3.02], "O86": [8.98, 3.54, 10.09], "O87": [7.86, 0.25, 6.6], "O89": [4.3, 1.96, 7.83], "Sb105": [6.28, 9.32, 1.78]}}, {"charge": "0", "unpaired_electrons": 0, "carriers": "on or beside the defect", "formation_energy_in_r2scan_ev": 1.46, "bonds_of_the_added_Sb": "O at 1.96, O at 1.98, O at 2.04 Å", "other_minima": [{"uncorrected_energy_over_this_in_hse06_ev": 0.32, "unpaired_electrons": 0}, {"uncorrected_energy_over_this_in_hse06_ev": 1.08, "unpaired_electrons": 2, "carriers": "some away from the defect"}], "unpaired_electrons_tried_in_either_method": [0, 2], "starts": {"HSE06": 3, "r²SCAN": 27}, "largest_force_ev_per_angstrom": 0.028, "relaxed_positions_of_atoms_that_moved_over_0.15_angstrom": {"In32": [6.37, 7.26, 5.11], "In36": [9.08, 7.28, 1.46], "In37": [6.73, 1.11, 7.96], "O44": [5.98, 10.8, 8.68], "O63": [2.33, 12.03, 4.1], "O75": [4.67, 11.07, 6.02], "O78": [5.74, 7.38, 3.09], "O79": [5.12, 10.24, 11.08], "O84": [5.28, 11.19, 3.08], "O91": [8.16, 8.71, 2.69], "O100": [7.1, 5.34, 4.83], "Sb105": [6.3, 8.95, 2.06]}}, {"charge": "−1", "unpaired_electrons": 1, "carriers": "some spread over the cell", "bonds_of_the_added_Sb": "O at 1.96, O at 1.98, O at 2.04 Å", "atoms_with_most_spin": [{"atom": "Sb105", "spin": 0.02}], "other_minima": [{"uncorrected_energy_over_this_in_hse06_ev": 0.2, "unpaired_electrons": 1}], "unpaired_electrons_tried_in_either_method": [1], "starts": {"HSE06": 3, "r²SCAN": 17}, "largest_force_ev_per_angstrom": 0.013, "relaxed_positions_of_atoms_that_moved_over_0.15_angstrom": {"In32": [6.37, 7.26, 5.11], "In36": [9.08, 7.28, 1.46], "In37": [6.73, 1.12, 7.96], "O44": [5.98, 10.8, 8.68], "O63": [2.33, 12.03, 4.1], "O75": [4.66, 11.06, 6.02], "O78": [5.77, 7.35, 3.08], "O79": [5.11, 10.24, 11.08], "O84": [5.27, 11.21, 3.09], "O91": [8.17, 8.71, 2.7], "O100": [7.11, 5.33, 4.82], "Sb105": [6.3, 8.94, 2.07]}}]}